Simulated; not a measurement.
{"formula": "C12H8CdN2O5", "space_group": "P-1", "property": "electric field gradients and quadrupole couplings", "method": {"name": "r²SCAN+rVV10", "program": "dft", "known_error": "In our tests on 74 crystals, 83 quadrupole couplings of various elements lay typically 10% from the measured ones, and within 25% four times in five, though small ones can be far off."}, "notes": ["The gradients are for atoms at rest. Vzz is the tensor's principal value of largest size. A coupling is the size of eQVzz/h, for the isotope's tabulated quadrupole moment Q (Stone, IAEA, INDC(NDS)-0833, 2021). A site's number counts its element's sites in the structure's order.", "Our tests had no ²H, and no ¹⁴N in a molecule. Where water or a CH₃, NH₃ or NH₄ group turns, a measured coupling is an average, and can be far smaller.", "The remaining notes are on the crystal's structure and ground state.", "The gap in r²SCAN+rVV10 is typically 20 to 30% too narrow, by our tests."], "caution": "Some of these results are doubtful; see the notes after them.", "structure": {"cell": {"a": 6.651, "b": 9.28, "c": 9.384, "alpha": 105.09, "beta": 92.57, "gamma": 101.57}, "sites": [["N", "2i", 0.2307, 0.2056, 0.345], ["N", "2i", 0.243, 0.9587, 0.1183], ["H", "2i", 0.1223, 0.3969, 0.7941], ["H", "2i", 0.2072, 0.2954, 0.566], ["H", "2i", 0.2253, 0.5614, 0.5443], ["H", "2i", 0.2391, 0.7284, 0.0412], ["H", "2i", 0.2412, 0.2062, 0.9119], ["H", "2i", 0.2578, 0.7301, 0.7794], ["H", "2i", 0.297, 0.3945, 0.0826], ["H", "2i", 0.3548, 0.3978, 0.808], ["Cd", "2i", 0.2415, 0.9687, 0.3723], ["C", "2i", 0.2238, 0.3224, 0.4612], ["C", "2i", 0.2351, 0.4691, 0.4485], ["C", "2i", 0.242, 0.833, 0.0096], ["C", "2i", 0.2446, 0.1004, 0.9396], ["C", "2i", 0.2464, 0.0917, 0.0854], ["C", "2i", 0.2517, 0.2283, 0.2104], ["C", "2i", 0.2514, 0.8342, 0.8626], ["C", "2i", 0.252, 0.9709, 0.8274], ["C", "2i", 0.2604, 0.981, 0.6714], ["C", "2i", 0.2638, 0.4951, 0.3107], ["C", "2i", 0.2748, 0.3739, 0.19], ["C", "2i", 0.2871, 0.6539, 0.2947], ["O", "2i", 0.1425, 0.0518, 0.6233], ["O", "2i", 0.1307, 0.7129, 0.3188], ["O", "2i", 0.2521, 0.4524, 0.8529], ["O", "2i", 0.384, 0.9162, 0.5933], ["O", "2i", 0.4545, 0.7182, 0.2624]], "relaxed_in": "r²SCAN+rVV10", "starting_structure": "a measured one from the Crystallography Open Database"}, "values": {"sites": {"N1": {"Vzz_1e21_V_per_m2": -7.34, "asymmetry": 0.1, "Vzz_axis": "at 59° to its shortest bond (to C)", "isotope": "14N", "quadrupole_coupling_size_MHz": 3.63, "highest_NQR_line_MHz": 2.81}, "N2": {"Vzz_1e21_V_per_m2": -7.65, "asymmetry": 0.14, "Vzz_axis": "along c", "isotope": "14N", "quadrupole_coupling_size_MHz": 3.78, "highest_NQR_line_MHz": 2.96}, "H1": {"Vzz_1e21_V_per_m2": 3.83, "asymmetry": 0.12, "isotope": "2H", "quadrupole_coupling_size_MHz": 0.264, "highest_NQR_line_MHz": 0.206}, "H2": {"Vzz_1e21_V_per_m2": 2.79, "asymmetry": 0.08, "isotope": "2H", "quadrupole_coupling_size_MHz": 0.193, "highest_NQR_line_MHz": 0.149}, "H3": {"Vzz_1e21_V_per_m2": 2.91, "asymmetry": 0.05, "isotope": "2H", "quadrupole_coupling_size_MHz": 0.201, "highest_NQR_line_MHz": 0.153}, "H4": {"Vzz_1e21_V_per_m2": 2.79, "asymmetry": 0.06, "isotope": "2H", "quadrupole_coupling_size_MHz": 0.193, "highest_NQR_line_MHz": 0.147}, "H5": {"Vzz_1e21_V_per_m2": 2.77, "asymmetry": 0.07, "isotope": "2H", "quadrupole_coupling_size_MHz": 0.192, "highest_NQR_line_MHz": 0.147}, "H6": {"Vzz_1e21_V_per_m2": 2.88, "asymmetry": 0.04, "isotope": "2H", "quadrupole_coupling_size_MHz": 0.199, "highest_NQR_line_MHz": 0.151}, "H7": {"Vzz_1e21_V_per_m2": 2.68, "asymmetry": 0.09, "isotope": "2H", "quadrupole_coupling_size_MHz": 0.185, "highest_NQR_line_MHz": 0.143}, "H8": {"Vzz_1e21_V_per_m2": 3.6, "asymmetry": 0.12, "isotope": "2H", "quadrupole_coupling_size_MHz": 0.249, "highest_NQR_line_MHz": 0.194}, "Cd": {"Vzz_1e21_V_per_m2": 11.8, "asymmetry": 0.74}, "C1": {"Vzz_1e21_V_per_m2": 3.4, "asymmetry": 0.8}, "C2": {"Vzz_1e21_V_per_m2": 2.88, "asymmetry": 0.09}, "C3": {"Vzz_1e21_V_per_m2": 3.3, "asymmetry": 0.79}, "C4": {"Vzz_1e21_V_per_m2": 3.13, "asymmetry": 0.16}, "C5": {"Vzz_1e21_V_per_m2": 2.37, "asymmetry": 0.75}, "C6": {"Vzz_1e21_V_per_m2": 2.39, "asymmetry": 0.74}, "C7": {"Vzz_1e21_V_per_m2": 3.07, "asymmetry": 0.07}, "C8": {"Vzz_1e21_V_per_m2": 3.36, "asymmetry": 0.28}, "C9": {"Vzz_1e21_V_per_m2": 3.76, "asymmetry": 0.26}, "C10": {"Vzz_1e21_V_per_m2": 3.62, "asymmetry": 0.16}, "C11": {"Vzz_1e21_V_per_m2": 3.02, "asymmetry": 0.23}, "C12": {"Vzz_1e21_V_per_m2": 3.65, "asymmetry": 0.26}, "O1": {"Vzz_1e21_V_per_m2": -10.8, "asymmetry": 0.68, "isotope": "17O", "quadrupole_coupling_size_MHz": 6.69, "highest_NQR_line_MHz": 1.87}, "O2": {"Vzz_1e21_V_per_m2": -10.4, "asymmetry": 0.85, "isotope": "17O", "quadrupole_coupling_size_MHz": 6.42, "highest_NQR_line_MHz": 1.74}, "O3": {"Vzz_1e21_V_per_m2": -13.7, "asymmetry": 0.86, "isotope": "17O", "quadrupole_coupling_size_MHz": 8.5, "highest_NQR_line_MHz": 2.3}, "O4": {"Vzz_1e21_V_per_m2": -11.6, "asymmetry": 0.62, "isotope": "17O", "quadrupole_coupling_size_MHz": 7.17, "highest_NQR_line_MHz": 2.02}, "O5": {"Vzz_1e21_V_per_m2": -12.3, "asymmetry": 0.36, "isotope": "17O", "quadrupole_coupling_size_MHz": 7.64, "highest_NQR_line_MHz": 2.24}}}, "ground_state": {"method": "r²SCAN+rVV10", "program": "dft", "energy_above_hull_meV_per_atom": 183, "magnetic_order": "none"}, "notes_on_the_results": {"notes": ["By Löwdin's projections, N1's p orbital along the axis of Vzz holds 1.59 electrons, and the two across it 1.19 each on average; N2's p orbital along the axis of Vzz holds 1.60 electrons, and the two across it 1.18 each on average. These counts move charge from anions to cations, so they compare only between sites with like neighbours, and to about 0.03 electron. In our tests such counts followed large changes of a gradient, but not always those of about 10%.", "Where the asymmetry is near 1, Vzz's sign and axis say little."]}, "run_times": {"this_property": ["r²SCAN+rVV10 single point with electric field gradients (56 atoms, 80 k-points): 33 s on 16 vCPUs (AMD EPYC).", "r²SCAN+rVV10 single point (56 atoms, 80 k-points): 56 s on 16 vCPUs (AMD EPYC).", "Together these used 24 vCPU-minutes."]}}